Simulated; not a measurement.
{"molecule": "FeH2(CO)", "what": "How carbonyldihydridoiron ionises, takes up an electron and breaks into ions, in the gas", "formula": "CH2FeO", "ligands": {"CO": "carbonyl"}, "about": "Each species is calculated as one molecule in vacuum, in its lowest form found. Molecules are chosen to fill series, and some have never been made.", "series": ["The ions of MH2(CO), in the gas", "The ions of Fe(CO)X2, in the gas", "The ions of FeHₙ(CO), in the gas", "The ions of FeH2(CO)ₙ, in the gas", "Ions by the loss of H from MH2(CO), in the gas", "Ions by the loss of X from Fe(CO)X2, in the gas", "Ions by the loss of H from FeH2(CO)ₙ, in the gas", "Ions by the loss of CO from MH2(CO), in the gas", "Ions by the loss of CO from Fe(CO)X2, in the gas", "Ions by the loss of CO from FeHₙ(CO), in the gas", "Ions by the loss of CO from FeH2(CO)ₙ, in the gas"], "method": {"program": "PySCF 2.15.1, with density fitting. Our own code converges most of its orbitals, by direct minimisation, moves the atoms, and does some of its sums in a faster order.", "structures": "Relaxed in ωB97X-D3(BJ) and def2-TZVP (def2-SVP on C and H past 12 atoms), with core potentials beyond Kr, and with diffuse s and p functions for an anion. Differences of its forces gave the harmonic vibrations. Hirshfeld's charges and spins rest on spherical, spin-restricted Hartree–Fock atoms in their ground configurations, with fractional fillings.", "search": "A neutral's shapes, conformers and spins were searched with the learned potential OrbMol-v2, and then with DFT. Each ion was relaxed in its likely spins, first in def2-SVP, from the neutral's structure, from forms that the potential proposed and, with up to 8 atoms, from stretched and bent ones. It's the lowest form that any start reached, even if its bonds changed. Other isomers weren't searched for, and may lie lower.", "energies": "Differences of single points on those structures, with all electrons and scalar relativity (X2C), in x2c-TZVPPall with diffuse s, p and d functions (on H, x2c-TZVPall with a diffuse s). Each electronic state is the lowest found in ωB97X-D3(BJ), and the other methods start from it. Open shells are unrestricted, and so is a singlet where that was found to lower it. The main method is ωB97M-V, whose VV10 term is added after convergence, and B2GP-PLYP is a double hybrid. Each species has the spin that is lowest in ωB97M-V, unless all three other functionals put another lower. PBE0, and r²SCAN more so, tend to spread a hole or an extra electron too widely, which makes such ions too stable. An anion counts only if it holds its electron, in ωB97M-V and at its own structure, since the energy of one that doesn't depends on the basis.", "CCSD(T)": "On BHandHLYP's determinant of the same state, in x2c-QZVPPall with diffuse s to f functions (on H, x2c-TZVPPall with diffuse s and p). The empty orbitals are cut to the natural ones with fillings over about 10⁻⁴, and MP2 adds the rest. The valence is correlated, with the outer core of groups 1 to 12 and the filled d shell of groups 13 and 14. It isn't extrapolated to a complete basis.", "shared_terms": "Every method's value includes the same spin–orbit shift, from two-component X2C with Boettger's screening, in a split-valence basis, with 30% exact and 70% non-collinear Slater exchange, whose spin part is scaled where a transition metal's spin would otherwise change. In tests that scaling itself lowered a state by up to 0.14 eV (2% of an ionisation energy), and which states had it isn't recorded. The shift can also miss much of a degenerate level's lowering, which matters most in small radicals of heavy metals. Adiabatic values and thresholds are for 0 K, with the same unscaled zero-point energies. Vertical ones have none. An affinity is positive where the anion lies below the neutral.", "neutrals_whose_search_was_refined_in_PBE0-D3(BJ)_in_dft": ["CO"]}, "checks_against_measurements": ["On 24 measured vertical ionisation energies of transition metals' compounds (d⁰ and d¹⁰ halides and oxides, metallocenes and two carbonyls), ωB97M-V is off by a mean of 0.22 eV (2.3%), which passes the limit of 5% that was set beforehand, as do its trends. It had no case like this one, so this counts as unchecked.", "On 23 measured adiabatic ionisation energies of transition metals' compounds (small oxides, carbonyls, Cp compounds and three monofluorides), ωB97M-V is off by a mean of 0.22 eV (2.9%), which passes the limit of 5% that was set beforehand, as do its trends. It had no case like this one, so this counts as unchecked.", "On 36 measured adiabatic electron affinities of transition metals' compounds (mostly oxides and carbonyls, with only two halides), ωB97M-V is off by a mean of 0.20 eV (9.8%), which passes the limit of 12% that was set beforehand, as do its trends. It had no case like this one, so this counts as unchecked.", "On 14 measured vertical detachment energies (two thirds of them of metal halides' closed-shell anions), ωB97M-V is off by a mean of 0.13 eV (2.7%), but that is too few to judge. It gave no value for 1 more. Its mean signed error is -2.0%, and its largest is 0.22 eV. Its differences between related molecules are 17% off, and 5 of the 5 that are clearly not zero have the right sign. The other methods' mean errors are PBE0-D3(BJ) 11.1% on 14, r²SCAN-D4 15.0% on 14, B2GP-PLYP-D3(BJ) 5.4% on 14, CCSD(T) 1.2% on 14.", "On 16 measured thresholds of dissociative ionisation (of halomethanes, three hydrides and three carbonyls), ωB97M-V is off by a mean of 0.25 eV (2.1%), which passes the limit of 3% that was set beforehand, as do its trends. It had no case like this one, so this counts as unchecked.", "Vertical affinities and the other thresholds have no check of their own."], "check_of_the_search": "120 of these molecules, of up to 25 atoms, were drawn at random and calculated again from other starts, with twice the search. Of 63 main-group ones, 59 kept their ionisation energies and adiabatic affinity within 0.05 eV (about 0.5% of an ionisation energy), and in 1 a value changed by over 0.2 eV or only one search found the ion. Of 57 with a transition metal, 54 kept their ionisation energies and adiabatic affinity within 0.05 eV (about 0.5% of an ionisation energy), and in none a value changed by over 0.2 eV or only one search found the ion.", "check_in_a_second_code": "Psi4 1.11 repeated ωB97M-V's single points for 56 small molecules drawn at random, from its own first guess and with no search for the electronic state. Of 99 adiabatic ionisation energies and affinities, 88 agree within 0.02 eV (about 0.2% of an ionisation energy, or 1% of an affinity), and 9 differ by over 0.1 eV. In 8 of those Psi4's total energies are the higher, as they would be if it stopped in a higher state. The median difference is 0.3 meV. ", "doubts": ["Some of these results are doubtful; see the notes after them."], "ionisation": {"vertical_ionisation_energy": {"eV": {"ωB97M-V": 9.02, "PBE0-D3(BJ)": 8.85, "r²SCAN-D4": 8.87, "B2GP-PLYP-D3(BJ)": 8.88, "CCSD(T)": 8.81}, "agreement": "They agree on its sign, and span 0.21 eV (2% of ωB97M-V's).", "of_which_eV": {"spin–orbit": 0.0}}, "adiabatic_ionisation_energy": {"the_ion_is": "rearranged", "eV": {"ωB97M-V": 6.46, "PBE0-D3(BJ)": 6.43, "r²SCAN-D4": 6.55, "B2GP-PLYP-D3(BJ)": 6.14, "CCSD(T)": 6.61}, "agreement": "They agree on its sign, and span 0.47 eV (7% of ωB97M-V's).", "of_which_eV": {"zero-point": 0.13, "spin–orbit": 0.0}}, "the_ion's_relaxation_from_the_neutral's_structure_in_ωB97M-V_eV": -2.69, "the_orbital_that_is_emptied_in_ωB97M-V": {"percent_on": {"Fe 3d": 94}, "rms_radius_Å": 1.0, "without_that_electron_it_is_a": "sextet"}, "notes": ["FeH2(CO)⁺ has 1 new H–H contact at a bonding distance (0.78 Å).", "A spectrum is unlikely to show the adiabatic value, since that form is so unlike the neutral, and a barrier may lie between them.", "In the search's def2-SVP, the lowest form with the neutral's bonds is a sextet 2.7 eV higher, which may not be a minimum."]}, "attachment": {"vertical_electron_affinity": {"eV": {"ωB97M-V": 1.15, "PBE0-D3(BJ)": 1.21, "r²SCAN-D4": 1.44, "B2GP-PLYP-D3(BJ)": 0.68, "CCSD(T)": 0.99}, "agreement": "They agree on its sign, and span 0.76 eV (66% of ωB97M-V's).", "of_which_eV": {"spin–orbit": 0.0}}, "adiabatic_electron_affinity": {"eV": {"ωB97M-V": 1.63, "PBE0-D3(BJ)": 1.81, "r²SCAN-D4": 2.11, "B2GP-PLYP-D3(BJ)": 1.37, "CCSD(T)": 1.79}, "agreement": "They agree on its sign, and span 0.74 eV (45% of ωB97M-V's).", "of_which_eV": {"zero-point": 0.02, "spin–orbit": 0.0}}, "anion's_vertical_detachment_energy": {"eV": {"ωB97M-V": 2.1, "PBE0-D3(BJ)": 2.12, "r²SCAN-D4": 2.17, "B2GP-PLYP-D3(BJ)": 1.8, "CCSD(T)": 2.13}, "agreement": "They agree on its sign, and span 0.37 eV (18% of ωB97M-V's).", "of_which_eV": {"spin–orbit": 0.0}}, "the_ion's_relaxation_from_the_neutral's_structure_in_ωB97M-V_eV": -0.45, "the_extra_electron's_orbital_in_the_relaxed_anion_in_ωB97M-V": {"percent_on": {"Fe 3d": 46, "C 2p": 26, "O 2p": 14, "H 1s": 10, "beyond the free atoms' filled and partly filled shells": 4}, "rms_radius_Å": 1.6, "without_that_electron_it_is_a": "quintet"}}, "breaking": {"a_threshold_is": "The least energy that an electron has to bring, for two parts at rest in their lowest forms. An ion can appear later than that, since no barrier or rate of breaking is calculated, and attachment happens only at the molecule's resonances, which aren't calculated either. A negative threshold means that the step gives out energy. To break a bond into neutrals or an ion pair, an electron usually has to excite the molecule first, which can take several eV more than the energy given. Only the breaks that are listed were calculated, and another, such as one within a ligand or the loss of H2 or HX, may need less.", "breaks": [{"parts": [{"species": "FeH(CO)", "name": "carbonylhydridoiron", "spins": {"FeH(CO)": "quartet", "FeH(CO)⁺": "quintet", "FeH(CO)⁻": "triplet"}, "in_ωB97M-V_eV": {"adiabatic ionisation energy": 7.65, "adiabatic electron affinity": 0.84}}, {"species": "H", "name": "hydrogen atom", "spins": {"H": "doublet", "H⁺": "singlet", "H⁻": "singlet"}, "in_ωB97M-V_eV": {"adiabatic ionisation energy": 13.45, "adiabatic electron affinity": 0.76}}], "thresholds": [{"bond dissociation energy at 0 K": "FeH2(CO) → FeH(CO) + H", "eV": {"ωB97M-V": 1.96, "PBE0-D3(BJ)": 1.68, "r²SCAN-D4": 1.59, "B2GP-PLYP-D3(BJ)": 1.44, "CCSD(T)": 1.87}, "agreement": "They agree on its sign, and span 0.52 eV (27% of ωB97M-V's).", "of_which_eV": {"zero-point": -0.09, "spin–orbit": 0.0}}, {"dissociative ionisation": "e⁻ + FeH2(CO) → FeH(CO)⁺ + H + 2 e⁻", "eV": {"ωB97M-V": 9.61, "PBE0-D3(BJ)": 9.57, "r²SCAN-D4": 9.92, "B2GP-PLYP-D3(BJ)": 9.44, "CCSD(T)": 9.65}, "agreement": "They agree on its sign, and span 0.48 eV (5% of ωB97M-V's).", "of_which_eV": {"zero-point": -0.13, "spin–orbit": 0.0}, "dissociation_energy_of_FeH2(CO)⁺_into_these_in_ωB97M-V_eV": 3.15}, {"dissociative ionisation": "e⁻ + FeH2(CO) → FeH(CO) + H⁺ + 2 e⁻", "eV": {"ωB97M-V": 15.42, "PBE0-D3(BJ)": 15.32, "r²SCAN-D4": 15.2, "B2GP-PLYP-D3(BJ)": 15.02, "CCSD(T)": 15.47}, "agreement": "They agree on its sign, and span 0.45 eV (3% of ωB97M-V's).", "of_which_eV": {"zero-point": -0.09, "spin–orbit": 0.0}, "dissociation_energy_of_FeH2(CO)⁺_into_these_in_ωB97M-V_eV": 8.95}, {"dissociative attachment": "e⁻ + FeH2(CO) → FeH(CO)⁻ + H", "eV": {"ωB97M-V": 1.12, "PBE0-D3(BJ)": 0.88, "r²SCAN-D4": 0.7, "B2GP-PLYP-D3(BJ)": 1.22, "CCSD(T)": 0.8}, "agreement": "They agree on its sign, and span 0.52 eV (46% of ωB97M-V's).", "of_which_eV": {"zero-point": -0.11, "spin–orbit": 0.0}, "dissociation_energy_of_FeH2(CO)⁻_into_these_in_ωB97M-V_eV": 2.75}, {"dissociative attachment": "e⁻ + FeH2(CO) → FeH(CO) + H⁻", "eV": {"ωB97M-V": 1.2, "PBE0-D3(BJ)": 1.1, "r²SCAN-D4": 0.92, "B2GP-PLYP-D3(BJ)": 0.93, "CCSD(T)": 1.14}, "agreement": "They agree on its sign, and span 0.28 eV (23% of ωB97M-V's).", "of_which_eV": {"zero-point": -0.09, "spin–orbit": 0.0}, "dissociation_energy_of_FeH2(CO)⁻_into_these_in_ωB97M-V_eV": 2.83}, {"ion pair": "e⁻ + FeH2(CO) → FeH(CO)⁺ + H⁻ + e⁻", "eV": {"ωB97M-V": 8.85, "PBE0-D3(BJ)": 8.98, "r²SCAN-D4": 9.24, "B2GP-PLYP-D3(BJ)": 8.93, "CCSD(T)": 8.92}, "agreement": "They agree on its sign, and span 0.39 eV (4% of ωB97M-V's).", "of_which_eV": {"zero-point": -0.13, "spin–orbit": 0.0}}]}, {"parts": [{"species": "FeH2", "name": "iron dihydride", "spins": {"FeH2": "quintet", "FeH2⁺": "quartet", "FeH2⁻": "quartet"}, "in_ωB97M-V_eV": {"adiabatic ionisation energy, to FeH2⁺ (rearranged)": 7.61, "adiabatic electron affinity": 1.08}, "notes": ["FeH2⁺ has 1 new H–H contact at a bonding distance (0.79 Å)."]}, {"species": "CO", "name": "carbon monoxide", "spins": {"CO": "singlet", "CO⁺": "doublet"}, "in_ωB97M-V_eV": {"adiabatic ionisation energy": 14.21}, "notes": ["No form of CO⁻ was found that holds its electron and lies less than 1 eV above CO, in ωB97X-D3(BJ) and without zero-point energy."]}], "thresholds": [{"bond dissociation energy at 0 K": "FeH2(CO) → FeH2 + CO", "eV": {"ωB97M-V": 0.36, "PBE0-D3(BJ)": 0.51, "r²SCAN-D4": 0.92, "B2GP-PLYP-D3(BJ)": 0.31, "CCSD(T)": 0.4}, "agreement": "They agree on its sign, and span 0.61 eV (169% of ωB97M-V's).", "of_which_eV": {"zero-point": -0.08, "spin–orbit": 0.0}}, {"dissociative ionisation": "e⁻ + FeH2(CO) → FeH2⁺ (rearranged) + CO + 2 e⁻", "eV": {"ωB97M-V": 7.97, "PBE0-D3(BJ)": 8.27, "r²SCAN-D4": 8.72, "B2GP-PLYP-D3(BJ)": 7.85, "CCSD(T)": 8.35}, "agreement": "They agree on its sign, and span 0.87 eV (11% of ωB97M-V's).", "of_which_eV": {"zero-point": 0.05, "spin–orbit": -0.03}, "dissociation_energy_of_FeH2(CO)⁺_into_these_in_ωB97M-V_eV": 1.51}, {"dissociative ionisation": "e⁻ + FeH2(CO) → FeH2 + CO⁺ + 2 e⁻", "eV": {"ωB97M-V": 14.57, "PBE0-D3(BJ)": 14.49, "r²SCAN-D4": 14.75, "B2GP-PLYP-D3(BJ)": 14.34, "CCSD(T)": 14.4}, "agreement": "They agree on its sign, and span 0.41 eV (3% of ωB97M-V's).", "of_which_eV": {"zero-point": -0.08, "spin–orbit": 0.0}, "dissociation_energy_of_FeH2(CO)⁺_into_these_in_ωB97M-V_eV": 8.11}, {"dissociative attachment": "e⁻ + FeH2(CO) → FeH2⁻ + CO", "eV": {"ωB97M-V": -0.72, "PBE0-D3(BJ)": -0.44, "r²SCAN-D4": -0.34, "B2GP-PLYP-D3(BJ)": -0.32, "CCSD(T)": -0.48}, "agreement": "They agree on its sign, and span 0.40 eV (56% of ωB97M-V's).", "of_which_eV": {"zero-point": -0.08, "spin–orbit": 0.0}, "dissociation_energy_of_FeH2(CO)⁻_into_these_in_ωB97M-V_eV": 0.9}, {"ion pair": "e⁻ + FeH2(CO) → FeH2⁻ + CO⁺ + e⁻", "eV": {"ωB97M-V": 13.49, "PBE0-D3(BJ)": 13.54, "r²SCAN-D4": 13.49, "B2GP-PLYP-D3(BJ)": 13.7, "CCSD(T)": 13.52}, "agreement": "They agree on its sign, and span 0.21 eV (2% of ωB97M-V's).", "of_which_eV": {"zero-point": -0.07, "spin–orbit": 0.0}}]}], "notes": ["In ωB97M-V the lowest dissociative ionisation here is e⁻ + FeH2(CO) → FeH2⁺ (rearranged) + CO + 2 e⁻, at 7.97 eV. It's the lowest in the other methods too.", "Of the thresholds given, the lowest whose ion keeps its own bonds is e⁻ + FeH2(CO) → FeH(CO)⁺ + H + 2 e⁻, at 9.61 eV.", "In ωB97M-V the lowest dissociative attachment here is e⁻ + FeH2(CO) → FeH2⁻ + CO, at -0.72 eV. It's the lowest in the other methods too."]}, "structures": [{"species": "FeH2(CO)", "spin": "quintet", "⟨S²⟩_in_ωB97M-V": 6.03, "spins_relaxed": ["singlet", "triplet", "quintet"], "electronic_energies_of_other_low_spins_over_this_one_eV": {"triplet": {"ωB97M-V": 0.22, "PBE0-D3(BJ)": 0.1, "r²SCAN-D4": -0.25, "B2GP-PLYP-D3(BJ)": -0.03}}, "starts_relaxed": {"by the learned potential": 74, "by DFT": 17}, "in_ωB97X-D3(BJ)": {"parts": [{"part": "Fe", "count": 1, "Hirshfeld_charge_e": 0.24, "Hirshfeld_spin": 3.78}, {"part": "H", "count": 2, "distances_Å": {"Fe–H": 1.637}, "Hirshfeld_charge_e": -0.19, "Hirshfeld_spin": 0.06}, {"part": "CO", "count": 1, "distances_Å": {"Fe–C": 2.113}, "Hirshfeld_charge_e": 0.14, "Hirshfeld_spin": 0.09}], "angles_degrees": {"C–Fe–H": [112, 113], "H–Fe–H": [136]}, "zero_point_energy_eV": 0.456, "harmonic_wavenumbers_cm⁻¹": "110 183 204 356 360 453 1703 1728 2249", "atoms_Å": "Fe 0.000 0.000 0.000; H -1.539 -0.024 0.556; H 0.875 -0.874 -1.071; C 1.131 1.538 0.905; O 1.727 2.356 1.392"}}, {"species": "FeH2(CO)⁺", "spin": "quartet", "⟨S²⟩_in_ωB97M-V": 3.77, "spins_relaxed": ["doublet", "quartet", "sextet"], "starts_relaxed": {"by the learned potential": 40, "by DFT": 14}, "in_ωB97X-D3(BJ)": {"parts": [{"part": "Fe", "count": 1, "Hirshfeld_charge_e": 0.59, "Hirshfeld_spin": 3.0}, {"part": "H", "count": 2, "distances_Å": {"Fe–H": 1.823}, "Hirshfeld_charge_e": 0.1, "Hirshfeld_spin": 0.01}, {"part": "CO", "count": 1, "distances_Å": {"Fe–C": 1.947}, "Hirshfeld_charge_e": 0.22, "Hirshfeld_spin": -0.01}], "angles_degrees": {"C–Fe–H": [167, 168], "H–Fe–H": [25]}, "zero_point_energy_eV": 0.587, "harmonic_wavenumbers_cm⁻¹": "20 215 334 354 392 782 1216 2291 3861", "atoms_Å": "Fe 0.000 0.000 0.000; H -1.111 -1.335 -0.553; H -0.466 -1.466 -0.975; C 0.861 1.567 0.771; O 1.354 2.472 1.206"}}, {"species": "FeH2(CO)⁻", "spin": "quartet", "⟨S²⟩_in_ωB97M-V": 3.95, "spins_relaxed": ["doublet", "quartet", "sextet"], "starts_relaxed": {"by the learned potential": 54, "by DFT": 17}, "in_ωB97X-D3(BJ)": {"parts": [{"part": "Fe", "count": 1, "Hirshfeld_charge_e": -0.12, "Hirshfeld_spin": 3.22}, {"part": "H", "count": 2, "distances_Å": {"Fe–H": 1.712}, "Hirshfeld_charge_e": -0.27, "Hirshfeld_spin": 0.04}, {"part": "CO", "count": 1, "distances_Å": {"Fe–C": 1.816}, "Hirshfeld_charge_e": -0.33, "Hirshfeld_spin": -0.29}], "angles_degrees": {"C–Fe–H": [115, 116], "H–Fe–H": [129]}, "zero_point_energy_eV": 0.434, "harmonic_wavenumbers_cm⁻¹": "180 250 427 434 477 531 1360 1396 1949", "atoms_Å": "Fe 0.000 0.000 0.000; H -1.654 0.047 0.440; H 0.765 -0.903 -1.237; C 1.084 1.063 0.996; O 1.776 1.749 1.640"}}], "notes_on_the_results": {"doubts": ["ωB97M-V is 0.38 eV from CCSD(T) for e⁻ + FeH2(CO) → FeH2⁺ (rearranged) + CO + 2 e⁻, so the main value is unsure.", "CCSD(T) is unsure, since its triples move it by 0.62 eV for e⁻ + FeH2(CO) → FeH(CO)⁻ + H.", "The methods disagree on the spin of FeH2(CO): the triplet is lower in r²SCAN-D4 and B2GP-PLYP-D3(BJ), by up to 0.25 eV. The relaxed FeH2(CO) is taken as the quintet in every method.", "In the reference determinant of CCSD(T), FeH2(CO)⁻ is a mixture of spins (⟨S²⟩ is 4.19, against 3.75 for a pure quartet), which makes CCSD(T) and B2GP-PLYP-D3(BJ) less sure.", "In the reference determinant of B2GP-PLYP-D3(BJ), FeH(CO) is a mixture of spins (⟨S²⟩ is 4.07, against 3.75 for a pure quartet), which makes B2GP-PLYP-D3(BJ) less sure.", "In ωB97M-V, FeH(CO)⁻ is a mixture of spins (⟨S²⟩ is 2.57, against 2.00 for a pure triplet), and no energy is corrected for that.", "In the reference determinant of B2GP-PLYP-D3(BJ), FeH2⁻ is a mixture of spins (⟨S²⟩ is 4.29, against 3.75 for a pure quartet), which makes B2GP-PLYP-D3(BJ) less sure.", "In the reference determinant of CCSD(T), FeH2(CO)⁻ at the neutral's structure is a mixture of spins (⟨S²⟩ is 4.33, against 3.75 for a pure quartet), which makes CCSD(T) and B2GP-PLYP-D3(BJ) less sure.", "In B2GP-PLYP-D3(BJ), FeH2(CO)⁻ at the neutral's structure slid away from the electronic state that it started in.", "The lowest state of FeH2(CO)⁻ at the neutral's structure differs from the neutral's by more than one electron's orbital, so a spectrum's first strong band may be another's."]}, "run_times": ["search over shapes, conformers and spins, with the learned potential OrbMol-v2, 3 runs (3 to 5 atoms): 13 to 30 s each on 4 vCPUs (AMD EPYC, Intel Xeon).", "ωB97X-D3(BJ) relaxations of a neutral species, with its vibrations, and its single points in four functionals and with spin–orbit coupling, and its ions at that structure, its Hartree–Fock orbitals and its dipole in small fields, in PySCF, 5 runs (1 to 5 atoms): 6 to 868 s each on 4 vCPUs (AMD EPYC).", "CCSD(T) in a quadruple-zeta basis, in PySCF, 12 runs (4 to 5 atoms): 145 to 340 s each on 8 vCPUs (AMD EPYC).", "search over the ions' shapes, conformers and spins, with the learned potential OrbMol-v2, 3 runs (3 to 5 atoms): 28 to 41 s each on 4 vCPUs (AMD EPYC, Intel Xeon).", "ωB97X-D3(BJ) relaxations of a cation, with its vibrations, and its single points in four functionals and with spin–orbit coupling, in PySCF, 5 runs (1 to 5 atoms): 4 to 430 s each on 4 vCPUs (AMD EPYC, Intel Xeon).", "ωB97X-D3(BJ) relaxations of an anion, with its vibrations, and its single points in four functionals and with spin–orbit coupling, in PySCF, 4 runs (1 to 5 atoms): 4 to 1,317 s each on 4 vCPUs (AMD EPYC).", "CCSD(T) in a quadruple-zeta basis, in PySCF, 8 runs (1 to 3 atoms): 4 to 74 s each on 4 vCPUs (AMD EPYC).", "ωB97X-D3(BJ) relaxations of an anion, in PySCF (2 atoms): 14 s on 4 vCPUs (AMD EPYC)."]}